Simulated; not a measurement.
{"formula": "Hg2CdZnS4", "space_group": "I-42m", "property": "infrared spectrum", "method": {"name": "r²SCAN, from the harmonic vibrations at Γ and the Born charges", "program": "dft", "known_error": "In our tests of r²SCAN on 200 measured infrared and Raman lines of 41 crystals, half of the frequencies were within 1.6% and nine in ten within 7%, soft ones worst, but no intensity was compared with a measurement."}, "notes": ["By symmetry, the optical modes are 2A1 + 2B1, seen in Raman spectra alone; 4B2 + 6E, seen in both Raman and infrared spectra; and A2, seen in neither.", "Only a few kinds of bond are examined in naming a mode's motion, so it may also stretch others.", "The lines are at their harmonic, transverse frequencies. Stability away from Γ wasn't calculated. Intensities are areas, averaged over directions and for a mole of the formula as it's written. A relative one has the largest as 100, and is null where symmetry forbids the line. Brackets give the direction of the field that is absorbed. Only the main shares of the kinetic energy are given.", "The values leave out spin–orbit coupling."], "caution": "The crystal's structure or ground state is in some doubt; see the notes after the results.", "structure": {"cell": {"a": 5.783, "c": 11.514}, "sites": [["Hg", "4d", 0, 0.5, 0.25], ["Cd", "2a", 0, 0, 0], ["Zn", "2b", 0, 0, 0.5], ["S", "8i", 0.2349, 0.2349, 0.3835]], "relaxed_in": "r²SCAN", "starting_structure": "a calculated one from the Alexandria database"}, "values": {"infrared_active_lines": 10, "strongest_line_cm-1": 206, "its_intensity_km_per_mol": 1575, "total_intensity_km_per_mol": 2733, "highest_polar_longitudinal_frequency_cm-1": 302, "lines": [{"frequency_cm-1": 31, "symmetry": "B1", "relative_intensity": null, "raman_active": true, "kinetic_energy": "Hg 96%"}, {"frequency_cm-1": 36, "symmetry": "E (⊥ c)", "relative_intensity": 2, "raman_active": true, "kinetic_energy": "Cd 38%, Hg 37%"}, {"frequency_cm-1": 53, "symmetry": "E (⊥ c)", "relative_intensity": 0, "raman_active": true, "kinetic_energy": "Hg 84%"}, {"frequency_cm-1": 71, "symmetry": "B2 (∥ c)", "relative_intensity": 0, "raman_active": true, "kinetic_energy": "Cd 63%, Zn 26%"}, {"frequency_cm-1": 133, "symmetry": "B2 (∥ c)", "relative_intensity": 5, "raman_active": true, "kinetic_energy": "Hg 39%, Zn 35%, S 17%"}, {"frequency_cm-1": 138, "symmetry": "E (⊥ c)", "relative_intensity": 4, "raman_active": true, "kinetic_energy": "Zn 43%, Cd 33%"}, {"frequency_cm-1": 206, "symmetry": "E (⊥ c)", "relative_intensity": 100, "raman_active": true, "kinetic_energy": "S 78%"}, {"frequency_cm-1": 216, "symmetry": "B2 (∥ c)", "relative_intensity": 50, "raman_active": true, "kinetic_energy": "S 68%, Zn 20%"}, {"frequency_cm-1": 264, "symmetry": "E (⊥ c)", "relative_intensity": 3, "raman_active": true, "kinetic_energy": "S 90%"}, {"frequency_cm-1": 265, "symmetry": "A2", "relative_intensity": null, "raman_active": false, "kinetic_energy": "S 100%"}, {"frequency_cm-1": 276, "symmetry": "A1", "relative_intensity": null, "raman_active": true, "kinetic_energy": "S 100%"}, {"frequency_cm-1": 288, "symmetry": "E (⊥ c)", "relative_intensity": 8, "raman_active": true, "kinetic_energy": "S 86%", "motion": "stretches Zn–S"}, {"frequency_cm-1": 288, "symmetry": "B1", "relative_intensity": null, "raman_active": true, "kinetic_energy": "S 96%"}, {"frequency_cm-1": 296, "symmetry": "B2 (∥ c)", "relative_intensity": 2, "raman_active": true, "kinetic_energy": "S 88%", "motion": "stretches Zn–S"}, {"frequency_cm-1": 296, "symmetry": "A1", "relative_intensity": null, "raman_active": true, "kinetic_energy": "S 100%", "motion": "stretches Zn–S"}]}, "ground_state": {"method": "r²SCAN", "program": "dft", "energy_above_hull_meV_per_atom": 24, "magnetic_order": "none"}, "notes_on_the_results": {"notes": ["The Born charges, as means over directions and each element's atoms, are 2.70 for Hg, 2.27 for Cd, 2.11 for Zn and −2.44 for S.", "The remaining notes are on the crystal's structure and ground state.", "Without spin–orbit coupling, a narrow gap in r²SCAN of a compound of Sb, Te, Hg or Tl can be too wide as well as too narrow."]}, "run_times": {"this_property": ["r²SCAN DFPT Γ-point phonons, permittivity and Born charges with their ground state (8 atoms, 200 k-points, further k-points of its own for the field's response): 52 s on 16 vCPUs (AMD EPYC)."]}}